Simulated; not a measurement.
{"formula": "CsTl2Br2Cl", "space_group": "I4/mmm", "property": "refractive index and optical absorption", "method": {"name": "r²SCAN with spin–orbit coupling, by independent particles, with the shift that would give HSE06's gap without the coupling, and without excitons, local fields or phonons", "program": "dft", "known_error": "In our tests it missed 15 measured gaps of compounds of Tl, Pb or Bi by 0.4 eV on average, mostly too low, and eight refractive indices were 4% too high."}, "notes": ["Each transition is smeared by 0.1 eV, which limits how well an onset is placed.", "In our tests on five halides of Tl or Pb, HSE06's gap with the coupling was 0.4 to 1.0 eV narrower than the measured one.", "The remaining notes are on the crystal's structure and ground state.", "Without spin–orbit coupling, the gap in r²SCAN+rVV10 of a halide of Tl or Pb is typically about 10% too narrow.", "With spin–orbit coupling a gap in r²SCAN+rVV10 is usually too narrow, so it needn't be nearer the real one than the gap without."], "structure": {"cell": {"a": 4.735, "c": 20.169}, "sites": [["Cs", "2a", 0, 0, 0], ["Tl", "4e", 0, 0, 0.3358], ["Br", "4e", 0, 0, 0.1762], ["Cl", "2b", 0, 0, 0.5]], "relaxed_in": "r²SCAN+rVV10", "starting_structure": "a calculated one, made by putting other elements into a structure from the Materials Project or the Crystallography Open Database and relaxing it with the learned potential PET-OMat"}, "values": {"refractive_index_at_long_wavelengths": 2.0, "electronic_permittivity": 4.01, "refractive_index_at_589_nm": 2.1, "refractive_index_at_589_nm_by_polarisation": {"across c": 2.13, "along c": 2.05}, "birefringence_at_long_wavelengths": 0.047, "birefringence_at_589_nm": 0.076, "abbe_number": 12, "onset_of_direct_absorption_at_1_per_μm_eV": 3.23, "onset_above_band_gap_eV": 0.0, "onset_of_direct_absorption_at_10_per_μm_eV": 3.66, "direct_absorption_at_589_nm_per_μm": 0, "efficiency_of_an_ideal_solar_cell_0.5_μm_thick_by_direct_absorption_percent": 2.7}, "ground_state": {"method": "r²SCAN+rVV10", "program": "dft", "energy_above_hull_meV_per_atom": 46, "magnetic_order": "none"}, "notes_on_the_results": {"notes": ["Every transition is moved up by 0.39 eV, which without the coupling would make the least direct gap 3.55 eV, as in HSE06. The coupling narrows r²SCAN's least direct gap by 0.32 eV, to 2.83 eV, which the shift makes 3.23 eV. It narrows r²SCAN's band gap by 0.31 eV, and the same change turns the 3.53 eV in HSE06 into 3.23 eV.", "The polarisations' onsets lie close together: their spread, from where one reaches 1 per μm to where all do, is 0.05 eV.", "Up to 10 eV, the mean ε₂, smoothed by 0.1 eV, has a peak of 5.7 at 5.5 eV.", "Without the coupling, by the same functional and shift, absorption would reach 1 per μm at 3.55 eV, which is 0.02 eV above its band gap of 3.53 eV; the spread between polarisations would be 0.31 eV; the index at 589 nm would be 2.05; the Abbe number would be 15.7; a film's efficiency would be 1.0%."]}, "run_times": {"this_property": ["r²SCAN single point, 2 runs (6 atoms): 7 s (75 k-points) and 8 s (243 k-points) on 4 vCPUs (Intel Xeon).", "r²SCAN single point with band energies, 3 runs (6 atoms, 75 k-points): from 8 s (bands at 28 k-points) to 12 s (bands at 50 k-points) on 4 vCPUs (Intel Xeon), summing to 28 s.", "HSE06 single point with band energies (6 atoms, 25 k-points, bands at 3 k-points): 8 s on 16 vCPUs (Intel Xeon).", "r²SCAN+SOC single point with band energies (6 atoms, 75 k-points, with a search for the band edges over many further k-points): 7 s on 16 vCPUs (Intel Xeon).", "r²SCAN+SOC single point with independent-particle optics (6 atoms, 64 k-points, 8,000-point k-mesh for the optics, 134 bands): 5.6 min on 16 vCPUs (Intel Xeon).", "r²SCAN single point with independent-particle optics (6 atoms, 64 k-points, 8,000-point k-mesh for the optics, 67 bands): 32 s on 16 vCPUs (Intel Xeon).", "r²SCAN single point with independent-particle optics (6 atoms, 72 k-points, 67 bands, k·p interpolation between the k-points): 30 s on 4 vCPUs (Intel Xeon).", "Together these used 1.8 vCPU-hours."]}}